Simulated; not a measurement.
{"step": "Si2H6* → SiH3SiH2* + H*", "covered_by": "Br*, 12 in the cell, or 7.9 a nm²", "face": "TaSi₂(10-12)", "about": "Part of a network of reactions for the thermal atomic layer deposition of TaSi2 on itself. The slab was cut from the crystal at rev-vdW-DF2's lattice (a = 4.800, c = 6.586 Å), and is 7.6 Å thick, with its lowest 52% of atoms held and Si outermost. In rev-vdW-DF2 it had the lowest surface energy of 24 endings of 6 low-index faces that aren't polar, each in its smallest cell, at chemical potentials midway between those of the film's equilibria with its two neighbouring solids. In rev-vdW-DF2's tests of this slab with Cl, CO and an adatom, a finer k-mesh than the energies' moved an energy of adsorption by up to 0.009 eV (0.6%), a wider cell (where the site was the same) by 0.01 eV (0.7%), and more held layers by 0.06 eV (3.8%), where the percentages are of those energies' mean size.", "method": "Plane-wave PAW DFT in our DFT code. rev-vdW-DF2 made the structures and vibrations, from starts that learned potentials proposed, and r²SCAN+rVV10, optB88-vdW and RPBE are single points on those structures. optB88-vdW is close kin to rev-vdW-DF2, so their agreement shows little. RPBE has no dispersion, so it binds large fragments too weakly, to the slab and to each other. A star marks what is adsorbed. Energies are electronic, with no zero-point energy unless they say so. PET-MAD ran with D3 dispersion. The slab is Ta27Si60, with its lowest 45 atoms held, in a cell of 1.53 nm² by 25 Å, with a dipole correction. Its k-mesh is 2×2 shifted for structures and 3×3 shifted for energies, which are extrapolated from a Gaussian smearing of 0.2 eV. Each energy had a search for lower electronic states. rev-vdW-DF2's also tested for a magnet, and the other methods have spin only where it found one. In a bond or a structure the slab's atoms are marked (s) and the layer's (l), and z is from the slab's highest atom under the layer alone. Atoms count as bonded within 1.22 times the sum of their covalent radii plus 0.1 Å, and hollows of different stacking aren't told apart. Wavenumbers are with the slab held still, so by the reduced mass the stretch of a bond to one of its atoms is too low, by up to about half where that atom is much the lighter. The layer is held still too, so the stretch of a heavy atom's bond to one of its light atoms can be several times too low. The layer's copies are spectators, and whatever the equation names is added to them. Every structure has that same count, which stay whole on the slab but are arranged anew, and its energy is taken against the layer alone, as its own search arranged it, which needn't be the lowest way. What is added can squeeze the spectators into the rest of a small cell, which can cost more than on a wide face at this coverage. Only a metal atom that is added, bare or in a complex, may bond to spectators, and not if one of its ligands is their like. Any other bond to one counts as another species, and so as another step. Whether such a layer would form, or last at a process's temperature, isn't tested here. Each reactant and product is at its lowest found, in a cell of its own with the whole layer. But Si2H6* was sought by landing the free molecule, so a lower form may lie behind a barrier. A path may pass through such a form, and the values still count from the given one.", "the_layer_alone_in_rev-vdW-DF2": {"copies_by_their_bonds": {"Br to 1 Si and 1 Ta": 6, "Br to 1 Si": 5, "Br to 1 Ta": 1}, "it_rebuilds_the_face": "It moves atoms of the slab by up to about 1.4 Å."}, "search": "The learned potential PET-MAD began 18 scans and 40 guesses with the bonds half made, tried tops in 64 further arrangements of the spectators, and refined the lowest. DFT tried 3 of its lowest paths, and a lower one may exist. Moves between sites, of the spectators too, are taken to be faster than the step.", "known_errors": ["Against 15 barriers of small molecules on Ru, Rh, Ir and NiAl, derived from measurements (three are those of functionals that match molecular beams, one of them RPBE), the mean absolute error was 0.41 eV (46% of the mean size) in rev-vdW-DF2, 0.50 (55%) in r²SCAN+rVV10, 0.35 (39%) in optB88-vdW and 0.16 (18%) in RPBE. On average rev-vdW-DF2 put the 7 from the gas 0.56 eV (77%) too low, the 5 splittings on the surface 0.29 eV (31%) too low and the 3 recombinations 0.28 eV (22%) too high. In rev-vdW-DF2, 29 differences between them of over 0.2 eV (0.87 on average) were 58% off, and 86% had the right sign. So rev-vdW-DF2 missed our pass mark (0.2 eV and 25%, with differences under 50% off and 85% right in sign). RPBE met it. Trends between faces are barely tested. No measured case had a halogen, a precursor or a large ligand, or was on Mo or a silicide.", "That check is of clean faces. Among spectators only two values were checked, water's binding among O on Ru and CO's barrier to burning among O on Rh (with 0.44 of a layer, against the measured 0.5), and the mean absolute error was 0.18 eV (20% of the mean size) in rev-vdW-DF2, 0.33 (37%) in r²SCAN+rVV10, 0.18 (21%) in optB88-vdW and 0.27 (30%) in RPBE. These are too few for a pass.", "A lower arrangement may exist. A fragment that is no step's reactant has seldom had such a start.", "Of 161 random states and tops on covered faces, a search twice as long from another seed found one lower by over 0.1 eV for 29 (18%), by 1.12 eV at most, and only a higher one for 25. It found one for 1 of the 2 that had none.", "In 14 random cases with no spin in the narrower cells, VASP's r²SCAN+rVV10 gave the saddles' heights over their two ends within 0.008 eV of this program's on average (1.0% of their mean size), and 0.04 eV at worst."], "outcome": "The top is a saddle that was converged on DFT's forces, with a negative curvature along its mode. DFT relaxations from its two sides gave the structures before and after it. Those could stop at 0.05 eV/Å, so either may be a shelf and no true minimum. It's the highest point of a path of several stages, not all of which DFT followed. The reactants are still whole on both sides of this saddle, so it only changes how they're bound. A further search went on from there towards the products, and its top lies 0.22 eV lower in rev-vdW-DF2, though that is no converged saddle.", "top_above_the_reactants_eV": {"covered": {"rev-vdW-DF2": 1.03, "r²SCAN+rVV10": 1.01, "optB88-vdW": 1.16, "RPBE": 1.97, "range": "0.96 eV, 74% of their mean size (0.15 eV without RPBE)"}, "clean": {"rev-vdW-DF2": 0.17, "r²SCAN+rVV10": 0.21, "optB88-vdW": 0.18, "RPBE": 0.16}}, "top_above_the_free_molecule_eV": {"covered": {"rev-vdW-DF2": 0.73, "r²SCAN+rVV10": 0.7, "optB88-vdW": 0.75, "RPBE": 2.13, "range": "1.43 eV, 133% of their mean size (0.05 eV without RPBE)", "signs": "agree"}, "clean": {"rev-vdW-DF2": -1.24, "r²SCAN+rVV10": -1.38, "optB88-vdW": -0.98, "RPBE": -0.28}}, "top_above_the_products_eV": {"covered": {"r²SCAN+rVV10": 0.5, "optB88-vdW": 0.49, "RPBE": 0.62}, "clean": {"rev-vdW-DF2": 0.63, "r²SCAN+rVV10": 0.76, "RPBE": 0.51}}, "reaction_energy_eV": {"covered": {"r²SCAN+rVV10": 0.51, "optB88-vdW": 0.67, "RPBE": 1.35, "signs": "agree"}}, "rise_of_the_top_from_the_clean_face_eV": {"rev-vdW-DF2": 1.97, "r²SCAN+rVV10": 2.09, "optB88-vdW": 1.74, "RPBE": 2.42, "range": "0.68 eV, 33% of their mean size (0.35 eV without RPBE)", "signs": "agree"}, "rates": {"about": "By transition-state theory, at kT/h over the highest in free energy of the top and the two sides, with no tunnelling, diffusion or count of equivalent paths. Where two fragments meet, a constant is per site, and is to be multiplied by both coverages. The adsorbate's atoms vibrate harmonically on a rigid slab, with imaginary modes and those under 50 cm⁻¹ raised to that, which understates the entropy of what is loosely bound. They leave out the layer's own vibrations and the entropy of its arrangements.", "°C": [200, 300, 400], "forward": {"rev-vdW-DF2_zero_point_change_to_the_top_eV": -0.01, "rev-vdW-DF2_prefactor_over_the_top_at_300_°C_per_s": "2.6e+10", "log10_rate_constant_per_s": {"rev-vdW-DF2": [-0.5, 1.4, 2.7], "r²SCAN+rVV10": [-0.2, 1.6, 2.9], "optB88-vdW": [-1.8, 0.3, 1.8], "RPBE": [-10.4, -6.8, -4.3], "range": [10.2, 8.4, 7.2], "range_without_RPBE": [1.6, 1.3, 1.1]}}, "backward": {"rev-vdW-DF2_zero_point_change_to_the_top_eV": -0.03, "rev-vdW-DF2_prefactor_over_the_top_at_300_°C_per_s": "4.5e+12", "log10_rate_constant_per_s": {"rev-vdW-DF2": [7.8, 8.7, 9.3], "r²SCAN+rVV10": [7.6, 8.5, 9.1], "optB88-vdW": [7.7, 8.6, 9.2], "RPBE": [6.3, 7.5, 8.2], "range": [1.5, 1.2, 1.1], "range_without_RPBE": [0.2, 0.2, 0.2]}}, "from_the_gas": {"about": "Of an ideal gas that is trapped at every collision, and then either leaves or takes this step, on 15 sites a nm². It assumes a free way to where the path begins, which may be a ready hole in the layer, so the real chance may be orders of magnitude lower.", "collisions_per_site_and_s_at_10_Pa": [10000.0, 9300.0, 8600.0], "log10_chance_per_collision_if_the_way_in_is_free": {"rev-vdW-DF2": [-12.8, -11.3, -10.2], "r²SCAN+rVV10": [-12.5, -11.0, -10.0], "optB88-vdW": [-13.0, -11.4, -10.3], "RPBE": [-27.7, -23.6, -20.7], "range": [15.2, 12.6, 10.7], "range_without_RPBE": [0.5, 0.4, 0.3]}}}, "in_rev-vdW-DF2": {"apart": {"Si2H6*": "it lies clear of the slab", "H*": "H to 1 Si and 1 Ta", "SiH3SiH2*": "Si to 1 Si"}, "along_the_path": {"before": {"eV_against_the_top_on_the_structures_mesh": -0.14, "parting_Si1–H2_Å": 1.57, "bonded": "H to 1 Ta"}, "top": {"eV_against_the_top_on_the_structures_mesh": 0.0, "parting_Si1–H2_Å": 1.59, "bonded": "Si to 1 Ta; H to 1 Ta (×2)"}, "after": {"eV_against_the_top_on_the_structures_mesh": -0.1, "parting_Si1–H2_Å": 1.68, "bonded": "Si to 1 Si and 2 Ta; H to 1 Ta (×2)"}}, "at_the_top": {"bonds_to_the_slab_Å": {"Si1–Ta(s)": [2.97], "H2–Ta(s)": [1.97], "H4–Ta(s)": [2.23]}, "own_bonds_Å": {"Si1–H2": 1.59, "Si1–H3": 1.48, "Si1–H4": 1.55, "Si1–Si5": 2.36, "Si5–H6": 1.49, "Si5–H7": 1.49, "Si5–H8": 1.49}, "bader_charge_e": -0.05, "bader_charges_e": {"Si1": 1.63, "H2": -0.65, "H3": -0.63, "H4": -0.62, "Si5": 2.13, "H6": -0.63, "H7": -0.63, "H8": -0.63}, "work_function_eV": {"the_layer_alone": 5.26, "with_it": 4.91}, "wavenumbers_cm-1": "50 82 95 136 178 192 411 431 474 508 578 665 726 828 852 905 915 1170 1583 1641 2153 2170 2195 2205", "to_the_nearest_spectators_Å": ["H3–Br(l) 2.83", "Si5–Br(l) 3.42", "Si1–Br(l) 3.44"], "structure_Å": "Si1 0.00 0.00 1.51; H2 0.25 1.30 0.63; H3 -1.40 0.11 1.98; H4 0.24 -1.30 0.69; Si5 1.26 0.17 3.50; H6 2.42 -0.75 3.57; H7 0.24 -0.20 4.52; H8 1.67 1.59 3.70; Ta(s) 0.24 0.92 -1.31; Ta(s) 1.57 -2.05 -0.93; Br(l) -3.82 1.44 2.62; Br(l) 3.90 0.88 1.44; Br(l) -0.84 -3.25 2.27"}}, "notes": ["Si2H6* is bound differently on the clean face (Si to 1 Si and 2 Ta; H to 1 Ta; Si to 1 Si and 1 Ta; H to 1 Si), so the two faces' values are of unlike states.", "On the clean face, the saddle's mode hardly changes the reacting Si–H distance, so it's mainly another motion, such as a turn, a slide or an approach to the slab.", "In RPBE the reactant lies above the free molecule at this structure, so barriers and rates from that state mean little there."], "doubts": ["Some of these results are doubtful; see the notes after them."], "notes_on_the_results": {"doubts": ["Si2H6*, with the layer, moves an atom of the slab by about 1.35 Å, so it doesn't simply lie on the face as that was cut.", "On PET-MAD 15 of 112 starts of Si2H6* broke up, so it may split where it reaches the slab, as most of those starts put it in a ready hole in the layer. Its state is only the lowest that stayed whole.", "On PET-MAD 13 of 40 starts of Si2H6* on the clean face broke up, so it may split as it lands. Its state is only the lowest that stayed whole.", "H*, with the layer, moves an atom of the slab by about 1.39 Å, so it doesn't simply lie on the face as that was cut.", "SiH3SiH2*, with the layer, moves an atom of the slab by about 1.19 Å, so it doesn't simply lie on the face as that was cut.", "In rev-vdW-DF2 2 of 4 starts of SiH3SiH2* didn't stay as they were. The lowest of those moved an atom of the surface by 2.0 Å, 0.64 eV below the given state, which may be short-lived.", "On a rigid slab the saddle has no imaginary mode, so its lowest one is left out of the rates.", "The top, with the layer, moves an atom of the slab by about 1.55 Å, so it doesn't simply lie on the face as that was cut."]}, "run_times": ["a search for a fragment's layers with the learned potential PET-MAD (109 atoms): 3,110 s on 16 vCPUs (AMD EPYC).", "anneals by molecular dynamics, and relaxations with a learned potential, and not DFT (99 atoms): 97 s on one shared H100.", "relaxations with a learned potential, and not DFT (99 atoms): 2 s on one shared H100.", "rev-vdW-DF2 relaxation of a slab in our DFT code, 5 runs (99 atoms): 123 to 305 s each on 16 vCPUs (AMD EPYC, Intel Xeon).", "rev-vdW-DF2 single point on a slab in our DFT code, with a search for lower electronic states, 3 runs (99 to 107 atoms): 60 to 465 s each on 16 vCPUs (AMD EPYC, Intel Xeon).", "a search for a fragment's poses with the learned potential PET-MAD (95 atoms): 487 s on 16 vCPUs (AMD EPYC).", "a search for a step's saddles with the learned potential PET-MAD, 3 runs (95 to 107 atoms): 728 to 1,952 s each on 16 vCPUs (AMD EPYC).", "a search for a fragment's poses among spectators with the learned potential PET-MAD (107 atoms): 854 s on 16 vCPUs (AMD EPYC).", "rev-vdW-DF2 search for a saddle and its ends in our DFT code, with the learned potential PET-MAD choosing the steps, 2 runs (107 atoms): 988 to 2,749 s each on 16 vCPUs (AMD EPYC, Intel Xeon).", "r²SCAN+rVV10 single point on a slab in our DFT code, with a search for lower electronic states, 2 runs (99 to 107 atoms): 281 to 404 s each on 16 vCPUs (AMD EPYC, Intel Xeon).", "optB88-vdW single point on a slab in our DFT code, with a search for lower electronic states, 2 runs (99 to 107 atoms): 100 to 108 s each on 16 vCPUs (AMD EPYC, Intel Xeon).", "RPBE single point on a slab in our DFT code, with a search for lower electronic states, 2 runs (99 to 107 atoms): 75 to 103 s each on 16 vCPUs (AMD EPYC, Intel Xeon).", "rev-vdW-DF2 force constants of an adsorbate by finite differences in our DFT code, 2 runs (107 atoms): 414 to 476 s each on 16 vCPUs (AMD EPYC)."]}